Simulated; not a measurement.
{"formula": "Y2Ga9Al", "space_group": "P4/mmm", "property": "optical response and colour of a metal", "method": {"name": "r²SCAN", "program": "dft", "known_error": "In our tests on 21 metals, its reflectance near 633 nm missed the measured one by 4 percentage points in the median, but by 19 to 28 in copper, TiN and AuAl₂, and in an earlier test by 38 in VN."}, "notes": ["The spectrum is that of independent particles, without local fields or spin–orbit coupling. The free electrons' damping isn't calculated, but taken as 0.1 eV. The transitions between bands are smeared by 0.1 eV, and their lifetimes, which would smooth peaks and dips, are left out.", "A reflectance is a flat surface's at normal incidence, and the colour is that of its mirror reflection in daylight. They and ε are means over polarisations. The film is free-standing and has that mean ε, and the sunlight is AM1.5G. The sphere is far smaller than the wavelength, and a value for a range is a mean over photon energy.", "The lowest plasmon is taken as the first energy at which ε₁ rises through zero with an ε₂ under 2, or under 5 if that zero is sharp. The strongest peak of energy loss can lie far higher. Over 8 eV ε₁ often grazes zero, so the plasmon can be many eV wide, and another zero could have counted. Its energy hasn't been tested against measurement."], "structure": {"cell": {"a": 4.249, "c": 12.348}, "sites": [["Y", "2g", 0, 0, 0.3251], ["Ga", "1c", 0.5, 0.5, 0], ["Ga", "2e", 0, 0.5, 0.5], ["Ga", "2h", 0.5, 0.5, 0.3409], ["Ga", "4i", 0, 0.5, 0.1462], ["Al", "1a", 0, 0, 0]], "relaxed_in": "r²SCAN", "starting_structure": "a calculated one from the Alexandria database"}, "values": {"unscreened_plasma_energy_of_free_electrons_eV": 5.97, "least_unscreened_plasma_energy_over_polarisations_eV": 5.22, "polarisation_of_plasmon_and_onset": "across c", "lowest_plasmon_eV": 14.11, "interband_onset_eV": null, "reflectance_percent": {"450 nm": 79, "550 nm": 79, "633 nm": 79, "650 nm": 79}, "permittivity_at_633_nm": {"ε1": -31, "ε2": 35}, "interband_ε2": {"0.5 eV": 174, "0.75 eV": 97, "1 eV": 80, "1.25 eV": 61, "1.5 eV": 55, "2 eV": 33, "3 eV": 12, "5 eV": 4.5}, "plasmonic_quality_−ε1/ε2_at_633_nm": 0.88, "colour_CIELAB": {"L*": 91, "a*": 0, "b*": 0, "C*": 0}, "sunlight_absorbed_by_an_opaque_piece_percent": 21, "daylight_through_a_10_nm_film_percent": 10, "width_of_hyperbolic_range_eV": 0.0, "absorption_of_a_small_sphere_in_water_um2_per_um3": {"400 to 700 nm": 6.6, "700 to 1350 nm": 1.9}, "mean_interband_ε2_from_800_to_2500_nm": 84}, "ground_state": {"method": "r²SCAN", "program": "dft", "energy_above_hull_meV_per_atom": 103, "magnetic_order": "none"}, "notes_on_the_results": {"notes": ["The free electrons' plasma energy is 5.97 eV (6.3 across c and 5.2 along c). The plasmon is given for light polarised across c, where the crystal conducts best. With the transitions between bands, the lowest plasmon lies at 14.11 eV, where that polarisation's ε₁ rises through zero and ε₂, with the free electrons' part, is 0.11.", "For light polarised across c, the ε₂ of the transitions between bands is already over 1 at 0.3 eV, the lowest energy that is looked at, so no onset is given. A clear window, in which it stays under 1 just above the plasmon, is looked for only where the plasmon lies under 5 eV.", "The absorption of a small sphere of it in water has no strong, clear peak between 0.5 and 5 eV, but rises to 73 μm² per μm³ by 5 eV. The sphere's plasmon needs ε₁ near −3.5 and a small ε₂."]}, "run_times": {"this_property": ["r²SCAN single point with independent-particle optics (12 atoms, 256 k-points, 128-point k-mesh for the optics, 149 bands, k·p interpolation between the k-points): 2.1 min on 4 vCPUs (AMD EPYC)."]}}